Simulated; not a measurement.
{"formula": "Zr2Ti3Bi2", "space_group": "C2/m", "property": "electric field gradients and quadrupole couplings", "method": {"name": "r²SCAN", "program": "dft", "known_error": "In our tests on 74 crystals, none a known magnet or with a U, 83 quadrupole couplings lay typically 10% from the measured ones, but small ones can be far off, and in four salts with nearly degenerate d orbitals Fe's Mössbauer splittings were mostly 1.6 to 3 times too large."}, "notes": ["The gradients are for atoms at rest. Vzz is the tensor's principal value of largest size. A coupling is the size of eQVzz/h, for the isotope's tabulated quadrupole moment Q (Stone, IAEA, INDC(NDS)-0833, 2021, and for Bi arXiv:2503.19488). A site's number counts its element's sites in the structure's order. The gradients are calculated with harder PAW data than usual, which can change the gradients at elements other than Bi by about a tenth.", "Spin–orbit coupling is left out, which can move the gradients at and beside Bi. In our tests it moved some heavy elements' by next to nothing, and Bi's in Bi₂Se₃ by over half.", "The gradients are those of the magnetic state, whose order, uneven filling of the orbitals or slight distortion can give a site a gradient or an asymmetry that the structure's symmetry forbids. Where it makes a site's atoms differ, the largest is given. An NQR line leaves out the hyperfine field of that order, which would split it.", "The remaining notes are on the crystal's structure and ground state.", "r²SCAN can give a metal moments that are too large, or that the real one lacks, and can choose the wrong order."], "caution": "Some of these results are doubtful; see the notes after them.", "structure": {"cell": {"a": 10.845, "b": 3.914, "c": 7.545, "beta": 107.75}, "sites": [["Zr", "4i", 0.4091, 0, 0.2645], ["Ti", "2a", 0, 0, 0], ["Ti", "4i", 0.1227, 0, 0.4416], ["Bi", "4i", 0.3171, 0, 0.8098]], "relaxed_in": "r²SCAN", "starting_structure": "a calculated one from the Alexandria database"}, "values": {"sites": {"Zr": {"Vzz_1e21_V_per_m2": 5.1, "asymmetry": 0.97, "isotope": "91Zr", "quadrupole_coupling_size_MHz": 21.7, "highest_NQR_line_MHz": 5.77}, "Ti1": {"Vzz_1e21_V_per_m2": -7.11, "asymmetry": 0.23, "isotope": "49Ti", "quadrupole_coupling_size_MHz": 42.4, "highest_NQR_line_MHz": 9.05}, "Ti2": {"Vzz_1e21_V_per_m2": 1.82, "asymmetry": 0.91, "isotope": "49Ti", "quadrupole_coupling_size_MHz": 10.9, "highest_NQR_line_MHz": 2.13}, "Bi": {"Vzz_1e21_V_per_m2": 19.5, "asymmetry": 0.29, "Vzz_axis": "at 81° to its shortest bond (to Ti)", "isotope": "209Bi", "quadrupole_coupling_size_MHz": 199, "highest_NQR_line_MHz": 32.9}}}, "ground_state": {"method": "r²SCAN", "program": "dft", "energy_above_hull_meV_per_atom": 78, "magnetic_order": "antiferromagnetic"}, "notes_on_the_results": {"notes": ["By Löwdin's projections, Bi's p orbital along the axis of Vzz holds 1.26 electrons, and the two across it 1.30 each on average. These counts move charge from anions to cations, so they compare only between sites with like neighbours, and to about 0.03 electron. In our tests an imbalance of under 0.2 electron followed the gradient poorly.", "At Zr, Ti1 and Ti2, a coarser mesh of k-points may change the gradient by up to a quarter, or by 0.04 × 10²¹ V/m² where it is small.", "Where the asymmetry is near 1, Vzz's sign and axis say little.", "The remaining notes are on the crystal's structure and ground state.", "In its magnetic order, a distortion shifts atoms by up to 0.02 Å, which is averaged out in the structure that is given."]}, "run_times": {"this_property": ["r²SCAN single point with electric field gradients (14 atoms, 704 k-points, spin-polarised, 800 eV cutoff): 13 min on 32 vCPUs (Intel Xeon).", "r²SCAN single point with electric field gradients (14 atoms, 336 k-points, spin-polarised, 800 eV cutoff): 9.3 min on 16 vCPUs (Intel Xeon).", "r²SCAN single point (14 atoms, 336 k-points, spin-polarised): 2.9 min on 16 vCPUs (Intel Xeon).", "Together these used 10 vCPU-hours."]}}